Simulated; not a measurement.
{"formula": "BaSe", "space_group": "Fm-3m", "property": "the elastic constants, and the bulk, shear and Young's moduli", "method": {"name": "small strains, starting from the crystal as relaxed in SCAN", "program": "VASP 6.6.1", "run_in": "SCAN", "as_run": ["VASP strained the relaxed crystal, in SCAN."], "in_general": "The cell is strained slightly along each independent direction, its atoms are relaxed, and the elastic constants are read from the stresses, in the ground state's own method and magnetic order. The moduli are Hill's means for a dense polycrystal at 0 K. They say how a perfect crystal gives at first, and nothing of when it yields or breaks. Our DFT code, VASP or ABINIT gives the forces and stresses, and our own scripts fit the constants to them. Outside our DFT code they also relax the atoms, and they correct VASP's stress for its cutoff."}, "notes": ["VASP strained the relaxed crystal, in SCAN."], "structure": {"cell": {"a": 6.637}, "sites": [["Ba", "4a", 0, 0, 0], ["Se", "4b", 0.5, 0.5, 0.5]], "relaxed_in": "SCAN", "starting_structure": "a measured one from the Crystallography Open Database"}, "values": {"bulk_modulus_in_GPa": 40, "shear_modulus_in_GPa": 23, "Young's_modulus_in_GPa": 59}, "notes_on_the_results": {"notes": ["Elastic constants in GPa (atoms relaxed under strains of about 1%): C₁₁ = 89.7, C₁₂ = 14.6, C₄₄ = 16.8.", "A polycrystal, by Hill's mean: bulk modulus 39.6 GPa, shear modulus 23.3 GPa, Young's modulus 58.5 GPa, Poisson's ratio 0.25."]}, "run_times": {"this_calculation": ["The learned potential PET-OMat, finite-difference Hessian to precondition DFT's relaxation, 2 runs (2 atoms): 1 s each on 4 vCPUs (AMD EPYC).", "VASP, SCAN relaxation in a fixed cell for the elastic constants, 2 runs (2 atoms, 6×6×6 k-mesh, 1 step): 35 to 39 s each on 4 vCPUs (Intel Xeon).", "Together these used 5.1 vCPU-minutes."]}}